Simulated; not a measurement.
{"formula": "Zn2NCl", "space_group": "Pna2_1", "property": "relaxed structure and formation energy", "method": {"name": "r²SCAN", "program": "dft", "known_error": "On compounds other than oxides and halides in our tests, it missed measured formation enthalpies by 0.06 eV per atom and volumes by 1.6% on average. Its competing phases and elements may have used any of our builds. Put on one zero, their energies agreed within 0.13 meV per atom in nine of ten, but about one magnetic run in fifty ended in another state."}, "notes": ["The hull is built from a list of measured and predicted phases of these elements, in the same method. Most of those were relaxed by a learned potential and then loosely by DFT, which in a few left the potential's cell as it was.", "A label such as Zn1 counts that element's sites, in the structure's order.", "The formation energy is relative to hcp Zn, N₂ molecules and Cl₂ molecules.", "The gap in r²SCAN is typically 20 to 30% too narrow, by our tests."], "structure": {"cell": {"a": 6.117, "b": 7.412, "c": 5.95}, "sites": [["Zn", "4a", 0.0169, 0.0263, 0], ["Zn", "4a", 0.1096, 0.6671, 0.1895], ["N", "4a", 0.082, 0.1288, 0.7237], ["Cl", "4a", 0.0856, 0.615, 0.733]], "relaxed_in": "r²SCAN", "before_relaxation": {"source": "a calculated one from the Materials Project", "space_group": "Pna2_1", "cell": {"a": 6.125, "b": 7.333, "c": 5.929}, "sites": [["Zn", "4a", 0.0289, 0.0506, 0], ["Zn", "4a", 0.1197, 0.675, 0.1492], ["N", "4a", 0.0784, 0.1271, 0.7013], ["Cl", "4a", 0.0833, 0.6212, 0.7028]]}}, "values": {"formation_energy_eV_per_atom": -0.645, "energy_above_hull_meV_per_atom": 0, "cohesive_energy_eV_per_atom": 2.9, "band_gap_eV": 2.62, "gap_is_direct": true, "least_direct_gap_eV": 2.62, "density_g_per_cm3": 4.44, "volume_Å3_per_atom": 16.86, "magnetic_order": "none", "dimensions_of_bonding": 3, "is_polar": true, "nearest_neighbours_Å": {"Zn–N": 1.85, "Zn–Cl": 2.42}, "neighbours": {"Zn1": "2 N at 1.85 and 1.86 Å (163° apart), 2 Cl at 2.87 and 3.06 Å and 6 Zn at 2.95 to 3.12 Å [1 more Cl at 3.25 Å]", "Zn2": "2 N at 1.92 Å (135° apart) and 2 Cl at 2.42 and 2.75 Å [ZnN₂Cl₂, with angles of 88 to 135°; 1 more Cl at 3.26 Å]", "N": "4 Zn (1 at 1.85, 1 at 1.86 and 2 at 1.92 Å)", "Cl": "4 Zn (1 at 2.42 and 3 at 2.75 to 3.06 Å)"}, "lowest_mixture_of_other_formulas": [{"formula": "Zn3N2", "space_group": "Ia-3", "share_of_atoms": 0.625, "formation_energy_eV_per_atom": -0.029, "structure_is_from": "the Materials Project"}, {"formula": "ZnCl2", "space_group": "I-42d", "share_of_atoms": 0.375, "formation_energy_eV_per_atom": -1.381, "structure_is_from": "the Materials Project"}], "energy_above_that_mixture_meV_per_atom": -109}, "measured": ["Measured: band gap 3.21 eV."], "notes_on_the_results": {"notes": ["DFT reaches this structure both by itself and after a learned potential has taken the relaxation's first steps. No distortion of lower symmetry was looked for, except any that an order of spins or orbitals brings, so the crystal may be unstable against one.", "Through its 2 N and 2 Cl, each Zn shares corners with 12 Zn (Zn–N/Cl–Zn 99 to 127°).", "Another structure of this formula, one built by analogy with a form of Zn₂NI, in space group Pnma, is level with the crystal, and has nearly the same volume.", "The relaxed crystal is itself among the listed phases, one from the Materials Project, and the Materials Project or the COD lists a sample in its space group.", "No moments survive from a start with parallel spins.", "The band gap is direct, at Γ."]}, "run_times": {"relaxation_and_ground_state": ["r²SCAN single point, 3 runs (16 atoms): from 24 s (36 k-points, spin-polarised) to 48 s (150 k-points) on 4 vCPUs (Intel Xeon), summing to 99 s.", "r²SCAN relaxation, 3 runs (16 atoms): from 27 s (24 k-points, 3 steps) to 58 s (36 k-points, 7 steps) on 4 vCPUs (Intel Xeon), summing to 2.0 min.", "r²SCAN single point with band energies (16 atoms, 36 k-points, bands at 72 k-points): 8 s on 16 vCPUs (Intel Xeon).", "r²SCAN single point with band energies, 2 runs (16 atoms, 36 k-points): 14 s (bands at 7 k-points) and 19 s (bands at 4 k-points) on 4 vCPUs (Intel Xeon).", "Together these used 19 vCPU-minutes."]}}